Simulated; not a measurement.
{"formula": "FeGa2S4", "space_group": "I-42m", "property": "band gap and magnetic moments under pressure", "method": {"name": "r²SCAN, from cells of slightly less and more volume with the shape and atoms relaxed, at 0 K", "program": "dft", "known_error": "In our tests of r²SCAN on nine mostly stiff crystals without moments, the gap's dE/d ln V was on average 1.0 eV from the measured one and its dE/dP 7 meV per GPa, though a soft crystal's error per GPa can be many times that, and those tests say nothing of a magnet's slopes."}, "notes": ["The remaining notes are on the crystal's structure and ground state.", "r²SCAN can choose the wrong magnetic order, or give one to a crystal that really has none."], "caution": "Some of these results are doubtful; see the notes after them.", "structure": {"cell": {"a": 5.178, "c": 10.967}, "sites": [["Fe", "2a", 0, 0, 0], ["Ga", "4d", 0, 0.5, 0.25], ["S", "8i", 0.2437, 0.2437, 0.3759]], "relaxed_in": "r²SCAN", "starting_structure": "a calculated one from the Alexandria database"}, "values": {"gap_slope_with_pressure_meV_per_GPa": 10.9, "gap_slope_with_log_volume_eV": -0.54, "least_direct_gap_slope_with_log_volume_eV": -0.59, "log_moment_slope_with_log_volume": 0.07, "hydrostatic_bulk_modulus_GPa": 49.6}, "ground_state": {"method": "r²SCAN", "program": "dft", "energy_above_hull_meV_per_atom": 0, "band_gap_eV": 0.82, "magnetic_order": "antiferromagnetic"}, "notes_on_the_results": {"notes": ["With 2% less and more volume (steps of 0.02 in ln V), and the shape and atoms relaxed, in the same magnetic order, the pressure changes by +1.03 and −0.95 GPa, which is a bulk modulus of 49.6 GPa. Each 1% of volume changes a by 0.29% and c by 0.41%.", "The r²SCAN gap changes by +10 meV when squeezed and by −12 meV when stretched, so dE/d ln V is −0.54 eV and dE/dP is 10.9 meV per GPa.", "The least direct gap changes by +11 meV when squeezed and by −13 meV when stretched, so its dE/d ln V is −0.59 eV and its dE/dP is 11.9 meV per GPa.", "The integral of the spin density's size, which is 0.56 μB per atom, changes by −0.15% when squeezed and by +0.14% when stretched, so d ln m/d ln V is 0.07.", "A slope of under 1 eV in the volume is within the method's error, so even its sign is unsure.", "The remaining notes are on the crystal's structure and ground state.", "Without a U, the gap in r²SCAN of a compound with moments on an open d shell can be several times too narrow."]}, "run_times": {"this_property": ["r²SCAN relaxation in a fixed cell, 7 runs (14 atoms, 144 k-points, spin-polarised): from 21 s (2 steps) to 39 s (4 steps) on 16 vCPUs (AMD EPYC), summing to 3.4 min.", "r²SCAN single point with band energies, 3 runs (14 atoms, 144 k-points, spin-polarised): from 20 s (bands at 41 k-points) to 26 s (bands at 51 k-points) on 16 vCPUs (AMD EPYC), summing to 68 s.", "Together these used 73 vCPU-minutes."]}}